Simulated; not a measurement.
{"formula": "KGd(SeO4)2", "space_group": "P-3m1", "property": "effective masses", "method": {"name": "r²SCAN without spin–orbit coupling or phonons, as the bare bands' conductivity masses, averaged over each edge's carriers at 300 K", "program": "The DFT code and BoltzTraP2 26.3.1", "known_error": "We have no test on magnets or on bands as narrow as its holes', whose masses depend strongly on the functional, and whose real carriers often hop as small polarons."}, "notes": ["A carrier's mass is the harmonic mean over directions.", "The distance to the next band is the least at one k-point, among the states within 0.1 eV of the edge.", "A density-of-states mass is that of one band with both spins which would hold as many carriers.", "Spin–orbit coupling on its heavy atoms can change the masses markedly.", "The moments are held in their order, which a real crystal may have lost at 300 K. Another order, even of nearly the same energy, can halve or double a heavy mass.", "The remaining notes are on the crystal's structure and ground state.", "The gap in r²SCAN is typically 20 to 30% too narrow, by our tests.", "r²SCAN can choose the wrong magnetic order, or give one to a crystal that really has none."], "caution": "The crystal's structure or ground state is in some doubt; see the notes after the results.", "values": {"electron_mass_mₑ": 0.71, "electron_masses_by_direction_mₑ": {"in the ab plane": 0.6, "along c": 1.1}, "electron_density_of_states_mass_mₑ": 0.42, "effective_density_of_conduction_states_at_300_K_per_cm3": 6.8e+18, "conduction_bottom_at": "Γ", "distance_to_the_next_conduction_band_of_its_spin_eV": 1.04, "distance_to_the_conduction_bottom_of_the_other_spin_eV": 0.16, "hole_mass_mₑ": 8.5, "hole_masses_by_direction_mₑ": {"in the ab plane": 8.9, "along c": 7.8}, "hole_density_of_states_mass_mₑ": 6.3, "effective_density_of_valence_states_at_300_K_per_cm3": 3.9e+20, "valence_top_at": "K", "distance_to_the_next_valence_band_of_its_spin_eV": 0.0, "distance_to_the_valence_top_of_the_other_spin_eV": 0.07}, "structure": {"cell": {"a": 5.682, "c": 7.596}, "sites": [["K", "1a", 0, 0, 0], ["Gd", "1b", 0, 0, 0.5], ["Se", "2d", "1/3", "2/3", 0.2304], ["O", "2d", "1/3", "2/3", 1.0184], ["O", "6i", 0.1771, 0.8229, 0.3092]], "relaxed_in": "r²SCAN", "starting_structure": "a calculated one from the Open Quantum Materials Database"}, "ground_state": {"method": "r²SCAN", "program": "dft", "energy_above_hull_meV_per_atom": 0, "magnetic_order": "ferromagnetic", "kind_of_order_is_decided_in_this_method": false}, "notes_on_the_results": {"notes": ["The remaining notes are on the crystal's structure and ground state.", "The magnetic order is undecided, since the lowest states are too close to rank with confidence.", "The gap depends on the order: in r²SCAN and on the same k-points, another state, with opposed spins and no net moment, has a gap that is 0.11 eV wider."]}, "run_times": {"this_property": ["r²SCAN single point with band energies, 5 runs (12 atoms, 288 k-points, spin-polarised): from 13 s (bands at 38 k-points) to 41 s (bands at 320 k-points) on 16 vCPUs (Intel Xeon), summing to 2.4 min.", "BoltzTraP2, band interpolation and Boltzmann transport (12 atoms, 20 bands, 315 irreducible k-points): 11 s on 4 vCPUs (AMD EPYC).", "Together these used 38 vCPU-minutes."]}}